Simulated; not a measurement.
{"formula": "Ca2MgAg3Zn4", "space_group": "P-4m2", "property": "orbital make-up of the electronic states", "method": {"name": "r²SCAN, with Löwdin's projections of the states", "program": "our DFT code", "known_error": "In our tests on 61 crystals, our DFT code and VASP agreed within 0.05 eV on a centre and 1 point on a share nine times in ten, but another choice of orbitals often changes a share by 10 to 60% of itself, and typically moves a centre by 0.1 eV, or by 0.3 for an early metal's d and 0.7 for a metal's p."}, "notes": ["Our DFT code projects the states on free atoms' orbitals, made orthogonal by Löwdin's method, and our own script averages over energy, so counts and shares are approximate.", "A shell's centre is the mean energy of the middle 80% of its filled states, over all its element's atoms, and its marks are the means around their 10% and 90% points. Its count includes its share of the bonds, so a formally empty shell has one too.", "In our tests against measurement (in arXiv:1505.05245 and arXiv:2007.11150), r²SCAN put the d states of Zn and Cd 1.6 to 3.2 eV too high.", "Energies are from the Fermi level, and states are counted down to −12 eV, or −17 for Zn 3d. A shell may have gaps between its marks, so its centre is a mean and needn't be a level. Weight in a distant band can pull a mark far out, and the centre too.", "Densities of states are of both spins, and are converged to about 5%, except beside narrow peaks and in dips. Those at the Fermi level are averaged over about 0.1 eV, so beside a steep edge they take in its tail.", "The empty d shell of Ca is projected on for the shares, and not for the counts.", "The d shell of Ca is wide enough to take in part of the neighbours' states, so its weight at the Fermi level can be too high."], "caution": "Some of these results are doubtful; see the notes after them.", "values": {"filled_shells": {"Ag 4d": {"electrons_per_atom": 9.9, "centre_eV": -5.28, "lower_mark_eV": -6.3, "upper_mark_eV": -4.7}, "Zn 3d": {"electrons_per_atom": 10.0, "centre_eV": -7.53, "lower_mark_eV": -7.8, "upper_mark_eV": -7.1}}, "states_at_the_fermi_level_per_eV_per_atom": 0.5, "mean_states_per_eV_per_atom_in_ranges_from_the_fermi_level": {"−1.5 to 0 eV": 0.37, "−0.3 to 0 eV": 0.43, "0 to 0.3 eV": 0.46, "0 to 1.5 eV": 0.46}, "shares_at_the_fermi_level_percent": {"Ca 3d": 31, "Ag 4d": 2, "the rest": 66}, "states_at_the_fermi_level_per_eV_per_atom_of_its_element": {"Ca 3d": 0.76, "Ag 4d": 0.041, "Zn 3d": 0.005}}, "structure": {"cell": {"a": 4.132, "c": 11.965}, "sites": [["Ca", "2g", 0, 0.5, 0.2556], ["Mg", "1a", 0, 0, 0], ["Ag", "1b", 0.5, 0.5, 0], ["Ag", "2g", 0, 0.5, 0.6373], ["Zn", "1c", 0.5, 0.5, 0.5], ["Zn", "1d", 0, 0, 0.5], ["Zn", "2g", 0, 0.5, 0.8519]], "relaxed_in": "r²SCAN", "starting_structure": "a calculated one from the Alexandria database"}, "ground_state": {"method": "r²SCAN", "program": "our DFT code", "energy_above_hull_meV_per_atom": 70, "magnetic_order": "none"}, "notes_on_the_results": {"notes": ["Within 1.5 eV of the Fermi level the density of states, per eV and atom and averaged over about 0.1 eV, is highest (0.50) at the Fermi level. Within 1.5 eV of the Fermi level it is lowest (0.22) at the lower end of that range.", "The rest of the states lies in shells that aren't named, such as most elements' outer s, or in no orbital, as between the atoms. At the Fermi level it is so large that the named shells are a poor description. Most metals' empty p shells aren't projected on, so their neighbours' counts and shares take in part of that weight."]}, "run_times": {"this_property": ["Our DFT code, r²SCAN single point with density of states, 2 runs (10 atoms, 243 k-points, 1,536-point k-mesh for the density of states): 25 to 30 s each on 16 vCPUs (AMD EPYC).", "Of these, the runs added for the analysis of the shells (methods run: r²SCAN) used 8.0 vCPU-minutes.", "Of these, the runs added for the analysis of the Fermi level (methods run: r²SCAN) used 6.7 vCPU-minutes.", "A calculation may also rest on runs that weren't added for it."]}}